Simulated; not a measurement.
{"formula": "MgCdTe2", "space_group": "Cm", "property": "lattice thermal conductivity", "of": {"temperature_K": 600}, "method": {"name": "the phonons' Boltzmann equation with three-phonon, four-phonon and isotope scattering, and wave-like tunnelling between branches, on forces from r²SCAN+rVV10", "program": "The DFT code, phono3py 4.13 and FourPhonon 1.3, with our own scripts for the force constants", "known_error": "In our tests near 300 K, some in PBEsol, crystals that were too anharmonic for this method or had imaginary modes came out at 0.3 to 4 times the measured value."}, "notes": ["Mg and Cd are ordered here on sites with like surroundings, over which a real sample may mix them at random. The conductivity is the ordered model's. Scattering by disorder is left out, so the disordered alloy's may be several times lower, above all where it mixes unlike masses.", "An element's sites are numbered in the order in which the structure lists them.", "Wavevectors q are in the reciprocal axes of the conventional cell.", "The values leave out spin–orbit coupling.", "The remaining notes are on the crystal's structure and ground state.", "The gap in r²SCAN+rVV10 is typically 20 to 30% too narrow, by our tests.", "With spin–orbit coupling a gap in r²SCAN+rVV10 is usually too narrow, so it needn't be nearer the real one than the gap without."], "caution": "Some of these results are doubtful; see the notes after them.", "structure": {"cell": {"a": 15.197, "b": 4.586, "c": 7.92, "beta": 100.07}, "sites": [["Mg", "2a", 0, 0, 0], ["Mg", "2a", 0.2507, 0, 0.7508], ["Cd", "2a", 0.5011, 0, 0.5003], ["Cd", "2a", 0.7504, 0, 0.2471], ["Te", "2a", 0.065, 0, 0.6922], ["Te", "2a", 0.3123, 0, 0.4398], ["Te", "2a", 0.5613, 0, 0.1826], ["Te", "2a", 0.814, 0, 0.9322]], "relaxed_in": "r²SCAN+rVV10", "starting_structure": "a calculated one from the Alexandria database"}, "values": {"conductivity_W_per_m_K": null}, "ground_state": {"method": "r²SCAN+rVV10", "program": "dft", "energy_above_hull_meV_per_atom": 2, "magnetic_order": "none"}, "notes_on_the_results": {"notes": ["The conductivity isn't settled, since in displacements as large as thermal motion's at 600 K the cubic forces are 32.7% of the harmonic ones, and we trust force constants of the lattice at rest only up to 30%. Its phonons' widths are on average 4.1% of their frequencies. The fitted force constants give no imaginary phonon.", "The solution itself came to 1.74 W/(m K), as a mean over directions. That and the figures below may be far off, and count as no values. In our tests, crystals that were too anharmonic mostly came out at 0.4 to 0.9 times their measured conductivities, but CuI at 4 times. The force constants were fitted to the forces in 178 randomly displaced supercells, with Born charges found by perturbation theory with r²SCAN.", "By direction, the solution came to 1.69 W/(m K) along a, 1.83 along b and 1.71 along c.", "The heat capacity is 1.21 MJ/(m³ K). In displacements as large as classical thermal motion's, the cubic forces are 33% of the harmonic ones. The strongest bonds set that figure, which says little of a loosely held atom. Over all the modes, most of which carry little heat, the phonons' widths are on average 4.1% of their frequencies, and would be 1.7% without four-phonon scattering. Four-phonon collisions make 34% of the scattering of those that carry the heat.", "Half of the heat is carried by phonons below 22 cm⁻¹, and nine tenths below 63, in a spectrum that reaches 278 and whose widest gap runs from 157 to 236. Half is carried by free paths of over 58 nm, in modes that hold 0.63% of the heat capacity. Half is carried by phonons that are faster than 1.7 km/s, and half by those that live longer than 30 ps. These medians follow whichever modes still carry the heat, so more scattering can raise them.", "By frequency, in steps of 10 cm⁻¹ from zero, the shares of the heat are 10, 32, 25, 10, 5, 5, 3, 2 and 2%, with 4% above 90. By branch, counted from the lowest at each wavevector, the first 6 carry 27, 30, 17, 4, 3 and 3%, and the other 18 together 16%.", "These are the 8 modes with the largest shares of the heat on this mesh of 1,350 wavevectors, each with its number of equivalent wavevectors, its frequency, speed and lifetime, and their joint share: branch 3 at q = (0, 0, 1/9), ×2, 16 cm⁻¹, 3.5 km/s, 100 ps, 3.1%; branch 3 at q = (1/5, 0, 0), ×2, 17 cm⁻¹, 3.8 km/s, 81 ps, 2.7%; branch 3 at q = (0, 1/15, 0), ×2, 17 cm⁻¹, 3.3 km/s, 83 ps, 2.5%; branch 2 at q = (1/5, 1/15, 0), ×4, 13 cm⁻¹, 2.0 km/s, 110 ps, 2.0%; branch 2 at q = (0, 1/15, 1/9), ×4, 12 cm⁻¹, 2.3 km/s, 83 ps, 1.9%; branch 2 at q = (0, 0, 1/9), ×2, 9 cm⁻¹, 1.8 km/s, 190 ps, 1.6%; branch 2 at q = (0, 1/15, 0), ×2, 10 cm⁻¹, 2.1 km/s, 130 ps, 1.6%; branch 3 at q = (1/5, 0, −1/9), ×2, 21 cm⁻¹, 3.6 km/s, 52 ps, 1.6%. The modes nearest Γ also stand for the longer waves that the mesh misses, so their shares, and those of the lowest frequencies, depend on the mesh. The four-phonon rates are sampled at random, so the lifetime and share of a mode that is scattered mostly that way can be far off.", "It would be 63% higher without four-phonon scattering, 1% higher with one isotope of each element, and 1% lower by relaxation times, which treat every collision as resisting the flow. Tunnelling between modes gives 5% of it, or 0.09 W/(m K), which is left out of the shares of the heat above. Our own correction for the longest sound waves, which phono3py's mesh samples poorly, gives 13% of the conductivity. In grains of 100 nm, whose walls scatter every phonon, it is 1.09 W/(m K), or 63% as much. Of the heat in those grains, tunnelling aside, half is carried below 30 cm⁻¹ and nine tenths below 78, and the lowest three branches carry 60%. With the bulk crystal's tunnelling, the conductivity within such a grain is 0.99 W/(m K) along a, 1.27 along b and 1.03 along c. Tunnelling isn't calculated again for the mean values without four-phonon scattering, with one isotope of each element and in grains, but is held at 0.09 W/(m K).", "By the fitted force constants, the lowest optical mode at Γ is 30 cm⁻¹, moving the atoms mostly along b, with 49% of its kinetic energy on Te (21% on Te2 and 20% on Te1) and 49% on Cd (25% on Cd2 and 24% on Cd1); and the lowest mode of the waves that double the cell, at the zone-boundary point q = (1, 0, 0), is 25 cm⁻¹, moving the atoms mostly along b, with 51% of its kinetic energy on Te (28% on Te2 and 18% on Te1) and 49% on Cd (29% on Cd2 and 19% on Cd1). Under 40 cm⁻¹ the fit can be off by tens of cm⁻¹, and can hide a weak instability.", "At 600 K its phonons are strongly damped. Heat then also shifts their frequencies, which is left out, and can change the value by a third or more.", "A separate calculation of its harmonic spectrum, by frozen waves, found no imaginary mode at its own wavevectors."]}, "run_times": {"this_property": ["Drawing of randomly displaced supercells: 1 s on 4 vCPUs (Intel Xeon).", "r²SCAN+rVV10 single point, 124 runs: from 8 s (40 atoms, 4 k-points) to 41 s (40 atoms, 12 k-points) on 16 vCPUs (AMD EPYC), summing to 29 min.", "r²SCAN+rVV10 single point, 58 runs: from 16 s (24 atoms, 2×2×2 k-mesh) to 23 s (24 atoms, 8 k-points) on 4 vCPUs (AMD EPYC), summing to 18 min.", "r²SCAN DFPT permittivity and Born charges with their ground state (8 atoms, 72 k-points, further k-points of its own for the field's response): 49 s on 16 vCPUs (AMD EPYC).", "phono3py and FourPhonon, phonon Boltzmann transport with three-phonon scattering and randomly sampled four-phonon processes, after a fit of force constants to given forces (8 atoms, 1,350 three-phonon q-points): 5.2 min on 16 vCPUs (Intel Xeon).", "Together these used 11 vCPU-hours."]}}